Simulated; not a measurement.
{"formula": "BaTe", "space_group": "Fm-3m", "property": "relaxed structure and ground state", "method": {"name": "BEEF-vdW", "program": "VASP 6.6.1", "in_general": "The crystal is relaxed with density functional theory in VASP, a plane-wave PAW code, using BEEF-vdW, a nonlocal van der Waals functional that was trained on molecules, solids and surfaces, with spin. DFT starts from a learned potential's guess (PET-MAD or PET-OMat) where that lies near the starting structure, and from the starting structure too where the guess goes far. A few collinear magnetic orders are tried wherever a moment survives, and the relaxation keeps the starting symmetry unless such an order lowers it. All this is at 0 K, for perfectly ordered crystals, without zero-point energy, spin–orbit coupling or a Hubbard U. VASP gives the energies, forces and stresses, and our own optimiser moves the atoms and the cell, with the stress corrected for the finite cutoff.", "caveats": ["Spin–orbit coupling, which is left out, may narrow this gap. In our tests on 257 tellurides, pooled over methods from PBE and r²SCAN to hybrids and G₀W₀, it took 0.2 eV off the gap in the median, and up to 0.6."]}, "values": {"volume_Å3_per_atom": 45.08, "density_g_per_cm3": 4.88, "formation_energy_eV_per_atom": -1.87, "band_gap_eV": 1.8, "least_direct_gap_eV": 2.15, "magnetic_order": "none"}, "structure": {"cell": {"a": 7.118}, "sites": [["Ba", "4a", 0, 0, 0], ["Te", "4b", 0.5, 0.5, 0.5]], "relaxed_in": "BEEF-vdW", "starting_structure": "a measured one from the Crystallography Open Database", "before_relaxation": {"space_group": "Fm-3m", "cell": {"a": 6.986}, "sites": [["Ba", "4a", 0, 0, 0], ["Te", "4b", 0.5, 0.5, 0.5]]}}, "measured": ["Measured at an unlisted temperature: a = 6.986 Å (Wyckoff, Crystal Structures, volume 1, 1963; COD 9008602). The relaxed volume is 5.8% larger."], "notes_on_the_results": {"notes": ["Relaxed BaTe: space group Fm-3m, 2 atoms in the primitive cell, 45.08 Å³ per atom, 4.88 g/cm³", "Neighbours: Ba has 6 Te at 3.56 Å [BaTe₆ octahedron]. Te has 6 Ba at 3.56 Å.", "Formation energy: −1.870 eV per atom, from bcc Ba (space group Im-3m) and trigonal Te (space group P3_121).", "Magnetism: no moments survive from a start with parallel spins.", "Band gap (BEEF-vdW): 1.80 eV, indirect, from Γ to X. The least direct gap is 2.15 eV, at X. Spin–orbit coupling, which is left out, may narrow this gap. In our tests on 257 tellurides, pooled over methods from PBE and r²SCAN to hybrids and G₀W₀, it took 0.2 eV off the gap in the median, and up to 0.6."]}, "run_times": {"this_calculation": ["VASP, BEEF-vdW single point (2 atoms, 4×4×4 k-mesh, spin-polarised, light settings): 17 s on 16 vCPUs (Intel Xeon).", "The learned potential PET-OMat, finite-difference Hessian to precondition DFT's relaxation, 2 runs (2 atoms): 6 to 8 s each on 4 vCPUs (AMD EPYC).", "VASP, BEEF-vdW relaxation, 2 runs (2 atoms, 3 steps): 35 s (6×6×6 k-mesh) and 47 s (4×4×4 k-mesh) on 16 vCPUs.", "VASP, BEEF-vdW single point with band energies (2 atoms, 5×5×5 k-mesh, bands at 34 k-points): 41 s on 16 vCPUs (AMD EPYC).", "Together these used 38 vCPU-minutes."]}}